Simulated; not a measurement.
{"material": "P-3m1 PtSe₂(0001) on Cmcm CaAg(001)", "family": "joints between two conductors", "design": {"substrate": "CaAg", "film": "PtSe2", "fit": 1}, "method": "One abrupt interface between two stoichiometric slabs in vacuum, at 0 K, with the film strained to the substrate. Indices are on the axes of each space group's standard setting. Each crystal was relaxed beforehand in r²SCAN+rVV10 in VASP. The learned potential PET-MAD ranked its faces and endings, and with D3 chose the arrangement, and but for magnetic metals and some other magnets set the film's thinning and inner displacements and each slab's far face, which DFT holds as they are. r²SCAN+rVV10 in our DFT code (PAW, 480 eV, dipole correction) relaxed up to 6 Å on each side of the interface, and the same atoms of each slab alone, for up to three pairs of endings. The values are those of the pair with the highest work of separation less the cost of its two cuts, which is the potential's less what the bare slabs gain in DFT.", "check_against_measurements": {"summary": "The works were compared with published values for 30 pairs. The 6 pairs of solid elements, whose values rest on estimated surface energies, were 0.27 J/m² off (root mean square), but the 24 of a metal on a carbide, nitride or boride, mostly measured as liquid drops and then raised by 28% (the median by which the solid metals' calculated surface energies exceed their liquids' measured surface tensions), were 1.3 J/m² too high on average, and their differences hardly beat predicting none (1.15 against 1.26 J/m²). The work functions of 41 faces, nearly all of elements, were 0.31 eV off, and 0.11 eV too low on average. Works between other compounds, and the distance, are unchecked. About a fifth of the library was added after this comparison: most of its magnets, ordered alloys and semimetals, every crystal of over 24 atoms, and those with Pr, Nd or a noble gas.", "properties": {"work of separation": {"bar": "missed, with an error in a change of 1.18 J/m², against a bar of 0.45 and 1.44 for predicting no change", "least_change_taken_as_resolved": "1.45 J/m²"}, "contact potential": {"bar": "missed, with an error in a change of 0.41 eV, against a bar of 0.30 and 0.82 for predicting no change", "least_change_taken_as_resolved": "0.45 eV"}}}, "warnings": ["Nothing tests how far the two crystals would react in time, or whether this interface could be grown. Other faces, endings or oxygen contents can give very different values."], "caution": "Some of these results are doubtful; see the notes after them.", "substrate": {"formula": "CaAg", "space_group": "Cmcm", "lattice_lengths_A": [3.979, 11.276, 4.695], "face": "(001)", "cells_in_the_ending": 1, "outer_planes_before_relaxing": "CaAg, CaAg at 2.3 Å", "on_the_relaxed_bare_face": "each element's outermost atom lies at a depth of 0.0 Å for Ca and 0.1 Å for Ag", "bare_work_function_eV": 3.18}, "film": {"formula": "PtSe2", "space_group": "P-3m1", "lattice_lengths_A": [3.73, 3.73, 5.346], "face": "(0001)", "cells_in_the_ending": 1, "outer_planes_before_relaxing": "Se, Pt at 1.3 Å, Se at 2.6 Å", "on_the_relaxed_bare_face": "each element's outermost atom lies at a depth of 0.0 Å for Se and 1.3 Å for Pt", "note": "The lattice lengths are the unstrained crystal's, and the bare levels the strained film's.", "bare_work_function_eV": 4.98}, "fit": "9 cells of PtSe₂(0001) on 5 of CaAg(001), with [2-1-10] along [010], in 112.2 Å² and 131 atoms; the film is strained by +2.6% and +0.8% in the plane and −2.5% along its normal", "values": {"work_of_separation_J_per_m2": 1.28, "shortest_distance_across_A": 2.64, "contact_potential_eV": 1.8}, "standard_errors": {"contact_potential_eV": 0.12}, "definitions": {"work_of_separation_J_per_m2": "The energy to part the interface into two relaxed slabs, with the film still strained.", "shortest_distance_across_A": "The shortest distance between an atom of the substrate and one of the film.", "contact_potential_eV": "The film's work function less the substrate's, on the bare faces that join.", "standard_errors": "Rough allowances for tied endings, a field in a slab, charge in r²SCAN's bands or a semimetal's gap on the k-mesh. They aren't statistical, and leave out the method's own error."}, "search": ["the learned potential PET-MAD, with D3's dispersion, relaxed 32 placings, and has a work of separation of 1.37 J/m² for this one", "CaAg ends, before relaxing and in one cell of its face, in CaAg, CaAg at 2.3 Å", "PtSe₂ ends, before relaxing and in one cell of its face, in Se, Pt at 1.3 Å, Se at 2.6 Å"], "other_endings": [], "bonding": "shortest distance across 2.64 Å (Se–Ag, the film's atom first); contacts within 1.17 times their covalent radii and 0.7 Å of both atoms' shortest: Se–Ag 7.1 per nm² at 2.64–3.06 Å, Se–Ca 12.5 per nm² at 2.76–3.14 Å, Pt–Ca 2.7 per nm² at 3.33–3.34 Å", "structure": {"cell_A": [[0.0, 11.276, 0.0], [-9.949, 5.638, 0.0], [0.0, 0.0, 38.4]], "symbols": "Ca Ag Ca Ag Ca Ag Ca Ag Ca Ag Ca Ag Ca Ag Ca Ag Ca Ag Ca Ag Ca Ag Ca Ag Ca Ag Ca Ag Ca Ag Ca Ag Ca Ag Ca Ag Ca Ag Ca Ag Ca Ag Ca Ag Ca Ag Ca Ag Ca Ag Se Pt Se Se Pt Se Se Pt Se Se Pt Se Se Pt Se Se Pt Se Se Pt Se Se Pt Se Se Pt Se Se Pt Se Se Pt Se Se Pt Se Se Pt Se Se Pt Se Se Pt Se Se Pt Se Se Pt Se Se Pt Se Se Pt Se Se Pt Se Se Pt Se Se Pt Se Se Pt Se Se Pt Se Se Pt Se Se Pt Se Se Pt Se", "substrate_atoms": 50, "positions_from_the_learned_potential_A": [[-5.97, 4.1, 7.04], [-5.97, 12.2, 7.06], [-3.98, 12.88, 9.3], [-3.98, 4.78, 9.29], [-5.97, 4.04, 11.6], [-5.97, 12.1, 11.6], [-3.99, 13.04, 13.74], [-3.97, 4.84, 13.98], [-6.77, 14.55, 16.61], [-5.41, 11.9, 16.07], [-3.98, 9.74, 7.04], [-3.98, 6.56, 7.06], [-1.99, 7.25, 9.3], [-1.99, 10.42, 9.29], [-3.98, 9.68, 11.6], [-3.98, 6.46, 11.6], [-1.96, 7.28, 13.89], [-2.2, 10.51, 14.06], [-3.96, 9.06, 16.5], [-4.79, 6.04, 16.3], [-1.99, 4.1, 7.04], [-1.99, 12.2, 7.06], [-9.95, 7.25, 9.3], [-0.0, 4.78, 9.29], [-1.99, 4.04, 11.6], [-1.99, 12.1, 11.6], [-0.04, 1.66, 14.0], [-9.92, 10.51, 14.04], [-1.9, 4.53, 16.47], [-2.53, 12.43, 16.22], [-0.0, 9.74, 7.04], [-9.95, 12.2, 7.06], [-7.96, 12.88, 9.3], [-7.96, 4.78, 9.29], [-0.0, 9.68, 11.6], [-0.0, 6.46, 11.6], [-7.91, 12.81, 13.76], [-8.0, 4.76, 14.03], [-0.32, 10.31, 16.51], [-9.69, 12.54, 16.16], [-7.96, 9.74, 7.04], [-7.96, 6.56, 7.06], [-5.97, 7.25, 9.3], [-5.97, 10.42, 9.29], [-7.96, 9.68, 11.6], [-7.96, 6.46, 11.6], [-6.0, 7.22, 13.77], [-5.82, 10.35, 13.9], [-7.75, 9.81, 16.31], [-7.64, 6.53, 16.19], [-8.33, 4.9, 31.36], [-0.58, 10.54, 30.09], [-9.41, 6.78, 28.84], [-8.28, 4.91, 26.17], [-0.53, 10.54, 24.91], [-9.37, 6.78, 23.64], [-8.24, 4.9, 21.14], [-0.44, 10.52, 19.83], [-9.32, 6.79, 18.49], [-8.33, 8.66, 31.36], [-0.58, 3.02, 30.09], [-9.41, 10.54, 28.84], [-8.28, 8.66, 26.17], [-0.53, 3.03, 24.91], [-9.37, 10.54, 23.64], [-8.28, 8.67, 21.1], [-0.54, 3.01, 19.84], [-9.48, 10.52, 18.46], [-8.33, 12.42, 31.36], [-0.58, 6.78, 30.09], [-9.41, 14.3, 28.84], [-8.28, 12.42, 26.17], [-0.53, 6.79, 24.91], [-9.37, 14.3, 23.64], [-8.23, 12.38, 21.14], [-0.5, 6.78, 19.8], [-9.21, 14.21, 18.45], [-5.01, 3.02, 31.36], [-7.21, 14.3, 30.09], [-6.1, 4.9, 28.84], [-4.96, 3.03, 26.17], [-7.16, 14.3, 24.91], [-6.05, 4.91, 23.64], [-4.93, 3.02, 21.21], [-7.09, 14.29, 19.89], [-5.96, 4.98, 18.64], [-5.01, 6.78, 31.36], [-7.21, 6.78, 30.09], [-6.1, 8.66, 28.84], [-4.96, 6.79, 26.17], [-7.16, 6.79, 24.91], [-6.05, 8.66, 23.64], [-4.9, 6.83, 21.13], [-7.14, 6.8, 19.86], [-6.07, 8.68, 18.5], [-5.01, 10.54, 31.36], [-7.21, 10.54, 30.09], [-6.1, 12.42, 28.84], [-4.96, 10.54, 26.17], [-7.16, 10.54, 24.91], [-6.05, 12.42, 23.64], [-4.88, 10.5, 21.17], [-7.14, 10.54, 19.84], [-5.96, 12.39, 18.61], [-1.7, 1.14, 31.36], [-3.9, 12.42, 30.09], [-2.78, 3.02, 28.84], [-1.64, 1.15, 26.17], [-3.85, 12.42, 24.91], [-2.73, 3.03, 23.64], [-1.58, 1.14, 21.19], [-3.8, 12.39, 19.95], [-2.77, 2.95, 18.63], [-1.7, 4.9, 31.36], [-3.9, 4.9, 30.09], [-2.78, 6.78, 28.84], [-1.64, 4.91, 26.17], [-3.85, 4.91, 24.91], [-2.73, 6.78, 23.64], [-1.62, 4.94, 21.1], [-3.79, 4.93, 19.88], [-2.7, 6.82, 18.32], [-1.7, 8.66, 31.36], [-3.9, 8.66, 30.09], [-2.78, 10.54, 28.84], [-1.64, 8.66, 26.17], [-3.85, 8.67, 24.91], [-2.73, 10.54, 23.64], [-1.57, 8.63, 21.08], [-3.79, 8.67, 19.8], [-2.63, 10.58, 18.54]], "relaxed_positions_A": [[-5.97, 4.1, 7.04], [-5.97, 12.2, 7.06], [-3.98, 12.88, 9.3], [-3.98, 4.78, 9.29], [-5.97, 4.04, 11.6], [-5.97, 12.1, 11.6], [-3.98, 13.06, 13.75], [-3.96, 4.87, 13.96], [-6.79, 14.54, 16.62], [-5.41, 11.91, 16.09], [-3.98, 9.74, 7.04], [-3.98, 6.56, 7.06], [-1.99, 7.25, 9.3], [-1.99, 10.42, 9.29], [-3.98, 9.68, 11.6], [-3.98, 6.46, 11.6], [-1.97, 7.3, 13.91], [-2.2, 10.53, 14.07], [-3.96, 9.04, 16.53], [-4.79, 6.06, 16.28], [-1.99, 4.1, 7.04], [-1.99, 12.2, 7.06], [-9.95, 7.25, 9.3], [-0.0, 4.78, 9.29], [-1.99, 4.04, 11.6], [-1.99, 12.1, 11.6], [-0.05, 1.68, 14.02], [-9.96, 10.53, 14.04], [-1.97, 4.53, 16.49], [-2.53, 12.44, 16.26], [-0.0, 9.74, 7.04], [-9.95, 12.2, 7.06], [-7.96, 12.88, 9.3], [-7.96, 4.78, 9.29], [0.0, 9.68, 11.6], [0.0, 6.46, 11.6], [-7.92, 12.81, 13.78], [-8.01, 4.8, 14.06], [-0.33, 10.32, 16.55], [-9.72, 12.55, 16.18], [-7.96, 9.74, 7.04], [-7.96, 6.56, 7.06], [-5.97, 7.25, 9.3], [-5.97, 10.42, 9.29], [-7.96, 9.68, 11.6], [-7.96, 6.46, 11.6], [-6.01, 7.23, 13.8], [-5.8, 10.38, 13.91], [-7.77, 9.88, 16.32], [-7.68, 6.55, 16.25], [-8.33, 4.91, 31.33], [-0.58, 10.55, 30.06], [-9.41, 6.79, 28.81], [-8.28, 4.92, 26.14], [-0.53, 10.55, 24.88], [-9.37, 6.8, 23.61], [-8.21, 4.9, 21.14], [-0.42, 10.51, 19.88], [-9.32, 6.77, 18.52], [-8.33, 8.67, 31.33], [-0.58, 3.03, 30.06], [-9.41, 10.55, 28.81], [-8.28, 8.68, 26.14], [-0.53, 3.04, 24.88], [-9.37, 10.55, 23.61], [-8.26, 8.67, 21.11], [-0.53, 3.0, 19.89], [-9.53, 10.5, 18.43], [-8.33, 12.43, 31.33], [-0.58, 6.79, 30.06], [-9.41, 14.31, 28.81], [-8.28, 12.43, 26.14], [-0.53, 6.8, 24.88], [-9.37, 14.31, 23.61], [-8.23, 12.36, 21.15], [-0.48, 6.77, 19.83], [-9.2, 14.2, 18.46], [-5.01, 3.03, 31.33], [-7.21, 14.31, 30.06], [-6.1, 4.91, 28.81], [-4.96, 3.04, 26.14], [-7.16, 14.31, 24.88], [-6.05, 4.92, 23.61], [-4.93, 3.03, 21.2], [-7.08, 14.28, 19.93], [-5.94, 4.99, 18.6], [-5.01, 6.79, 31.33], [-7.21, 6.79, 30.06], [-6.1, 8.67, 28.81], [-4.96, 6.8, 26.14], [-7.16, 6.8, 24.88], [-6.05, 8.67, 23.61], [-4.89, 6.83, 21.12], [-7.13, 6.8, 19.88], [-6.11, 8.67, 18.44], [-5.01, 10.55, 31.33], [-7.21, 10.55, 30.06], [-6.1, 12.43, 28.81], [-4.96, 10.55, 26.14], [-7.16, 10.55, 24.88], [-6.05, 12.43, 23.61], [-4.86, 10.47, 21.16], [-7.13, 10.52, 19.88], [-5.95, 12.37, 18.63], [-1.7, 1.15, 31.33], [-3.9, 12.43, 30.06], [-2.78, 3.03, 28.81], [-1.65, 1.16, 26.14], [-3.85, 12.43, 24.88], [-2.73, 3.04, 23.61], [-1.56, 1.11, 21.2], [-3.79, 12.37, 19.98], [-2.76, 2.92, 18.64], [-1.7, 4.91, 31.33], [-3.9, 4.91, 30.06], [-2.78, 6.79, 28.81], [-1.65, 4.92, 26.14], [-3.85, 4.92, 24.88], [-2.73, 6.8, 23.61], [-1.61, 4.93, 21.12], [-3.79, 4.92, 19.9], [-2.67, 6.83, 18.35], [-1.7, 8.67, 31.33], [-3.9, 8.67, 30.06], [-2.78, 10.55, 28.81], [-1.65, 8.68, 26.14], [-3.85, 8.68, 24.88], [-2.73, 10.55, 23.61], [-1.53, 8.62, 21.1], [-3.76, 8.66, 19.85], [-2.61, 10.56, 18.52]], "largest_force_eV_per_A": 0.017}, "notes_on_the_results": {"warnings": ["PtSe₂ has few states at its Fermi level, which its faces, strain or doping can therefore move, and it's calculated without spin–orbit coupling. On this k-mesh its slab shows a gap of 0.23 eV, within which that level is unsure, and the standard errors allow half of it.", "The calculated cell of PtSe₂ differs in shape from its measured one by over 5%, so the fit and the strains may not be the real crystal's."]}, "run_times": ["structure search with the learned potential PET-MAD and D3 (131 atoms): 398 s on 16 vCPUs (AMD EPYC).", "r²SCAN+rVV10 relaxation of a slab in our DFT code, 2 runs (81 to 131 atoms): 70 to 397 s each on 16 vCPUs (AMD EPYC).", "r²SCAN+rVV10 single point of a slab in our DFT code (131 atoms): 1,225 s on 60 vCPUs (Intel Xeon).", "r²SCAN+rVV10 relaxation of a slab in our DFT code (50 atoms): 138 s on 16 vCPUs (AMD EPYC).", "r²SCAN+rVV10 single point of a slab in our DFT code (50 atoms): 342 s on 16 vCPUs (AMD EPYC).", "r²SCAN+rVV10 single point of a slab in our DFT code (81 atoms): 324 s on 16 vCPUs (Intel Xeon)."]}